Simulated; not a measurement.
{"formula": "FeNi4Pd", "space_group": "C2/m", "property": "magnetic moments under pressure", "method": {"name": "r²SCAN, from cells of slightly less and more volume with the shape and atoms relaxed, at 0 K", "program": "dft", "known_error": "In our tests of r²SCAN on three strongly magnetic metals, the net moment's fall with pressure was within 12% of the measured one in two of them, but three times too small in YFe₂, and in 29 crystals whose d ln m/d ln V was 1 or more, another meta-GGA found no magnetic order in half, and typically differed by a factor of two in the rest."}, "notes": ["The remaining notes are on the crystal's structure and ground state.", "r²SCAN puts the magnetic metals Cr, Fe and Co too low in energy beside many of their compounds, so one that has been made can seem unstable, most of all where that element is among its competing phases.", "r²SCAN can give a metal moments that are too large, or that the real one lacks, and can choose the wrong order."], "structure": {"cell": {"a": 8.023, "b": 3.566, "c": 5.114, "beta": 108.72}, "sites": [["Fe", "2a", 0, 0, 0], ["Ni", "4i", 0.3277, 0, 0.1583], ["Ni", "4i", 0.336, 0, 0.6775], ["Pd", "2c", 0, 0, 0.5]], "relaxed_in": "r²SCAN", "starting_structure": "a calculated one from the Alexandria database"}, "values": {"log_moment_slope_with_log_volume": 0.51, "hydrostatic_bulk_modulus_GPa": 204}, "ground_state": {"method": "r²SCAN", "program": "dft", "energy_above_hull_meV_per_atom": 51, "magnetic_order": "ferromagnetic"}, "notes_on_the_results": {"notes": ["With 2% less and more volume (steps of 0.02 in ln V), and the shape and atoms relaxed, in the same magnetic order, the pressure changes by +4.28 and −3.87 GPa, which is a bulk modulus of 204 GPa. Each 1% of volume changes a by 0.33%, b by 0.33% and c by 0.34%, and the angles too.", "The integral of the spin density's size, which is 1.24 μB per atom, changes by −1.02% when squeezed and by +1.03% when stretched, so d ln m/d ln V is 0.51. The net moment changes by −0.050 and +0.051 μB per formula unit."]}, "run_times": {"this_property": ["r²SCAN relaxation in a fixed cell, 9 runs (6 atoms, 1,200 k-points, spin-polarised): from 21 s (1 step) to 41 s (3 steps) on 16 vCPUs, summing to 4.7 min."]}}